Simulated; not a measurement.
{"formula": "AgVO(AsO4)", "space_group": "P2_1/c", "property": "refractive index and optical absorption", "method": {"name": "r²SCAN+U by independent particles, moved to HSE06's gap, without excitons, local fields, phonons or spin–orbit coupling", "program": "dft", "known_error": "We have no test on magnets, and in our tests on 54 other crystals with direct gaps over 1.2 eV, it missed the refractive index measured below the gap by 3% on average."}, "notes": ["In a magnet one shift for all transitions is crude, and those within an ion's own shell, which colour many such crystals, are missing.", "The onsets share the error of HSE06's gap. In our tests on seven magnetic oxides of Ti or V, HSE06's gap was 0.9 to 2.2 eV wider than the measured one.", "Coordinates of k are in the reciprocal axes of the conventional cell.", "The remaining notes are on the crystal's structure and ground state.", "r²SCAN+U can choose the wrong magnetic order, or give one to a crystal that really has none.", "A U can give moments to a compound with one d electron that really has none, as it does the metal SrVO₃, and VO₂, whose ions really pair."], "values": {"refractive_index_at_long_wavelengths": 2.06, "electronic_permittivity": 4.26, "refractive_index_at_589_nm": 2.14, "refractive_index_at_589_nm_by_polarisation": {"perpendicular to the bc plane": 2.03, "along b": 2.13, "along c": 2.27}, "birefringence_at_long_wavelengths": 0.204, "birefringence_at_589_nm": 0.244, "abbe_number": 15, "onset_of_direct_absorption_at_1_per_μm_eV": 3.0, "onset_above_band_gap_eV": 0.08, "onset_of_direct_absorption_at_10_per_μm_eV": 3.64, "direct_absorption_at_589_nm_per_μm": 0, "efficiency_of_an_ideal_solar_cell_0.5_μm_thick_by_direct_absorption_percent": 4.6}, "structure": {"cell": {"a": 6.728, "b": 8.833, "c": 7.236, "beta": 115.01}, "sites": [["Ag", "4e", 0.2395, 0.0801, 0.2253], ["V", "4e", 0.2565, 0.7383, 0.9736], ["As", "4e", 0.2494, 0.0622, 0.7465], ["O", "4e", 0.0478, 0.1709, 0.5774], ["O", "4e", 0.153, 0.5481, 0.384], ["O", "4e", 0.2495, 0.6887, 0.7507], ["O", "4e", 0.3673, 0.545, 0.1258], ["O", "4e", 0.4336, 0.1865, 0.9051]], "relaxed_in": "r²SCAN+U (U = 1 eV on V)", "starting_structure": "a guess, made by putting other elements into another crystal's structure, and relaxing or resizing it with learned potentials"}, "ground_state": {"method": "r²SCAN+U", "program": "dft", "energy_above_hull_meV_per_atom": 0, "magnetic_order": "antiferromagnetic"}, "notes_on_the_results": {"notes": ["Every transition is moved up by 1.44 eV, which makes the least direct gap 2.92 eV, as in HSE06. That is also its band gap.", "The transition across r²SCAN+U's least direct gap, at the zone-boundary point k = (0.5, 0, 0), is forbidden or nearly so: its Kane energy 2|p|²/m is under 0.01 eV. No transition at that point up to 3.0 eV higher has a mean Kane energy of 1 eV.", "Some polarisation reaches 1 per μm at 2.97 eV, and at 3.13 eV all of them do, a spread of 0.16 eV. The first polarisation lies along c and the last perpendicular to the bc plane, 89° apart.", "Up to 10 eV, the mean ε₂, smoothed by 0.1 eV, has peaks of 1.4 at 3.8 eV and 4.5 at 7.5 eV.", "Sunlight (AM1.5G) offers 2.3 mA/cm² above the band gap of 2.92 eV, of which a film 500 nm thick on a mirror, with no reflection at its front, absorbs 1.9. With only the radiative loss of a perfect absorber with that gap, a film's efficiency would be 4.6%."]}, "run_times": {"this_property": ["HSE06 single point with band energies (32 atoms, 3×3×3 k-mesh, bands at 8 k-points, spin-polarised): 4.0 min on 16 vCPUs (Intel Xeon).", "r²SCAN+U single point with independent-particle optics (32 atoms, 120 k-points, 60-point k-mesh for the optics, 262 bands, k·p interpolation between the k-points, spin-polarised): 5.4 min on 16 vCPUs (Intel Xeon).", "r²SCAN+U single point with independent-particle optics (32 atoms, 120 k-points, 1 k-point for the optics, 60 empty bands, spin-polarised): 4.5 min on 16 vCPUs (Intel Xeon).", "Together these used 3.7 vCPU-hours."]}}